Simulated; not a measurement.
{"formula": "ScAl", "space_group": "Pm-3m", "property": "core-level shift in X-ray photoemission", "of": {"line": "Al 2p", "reference": "aluminium, in space group 225"}, "method": {"name": "r²SCAN without spin–orbit coupling, with a core electron lifted to the Fermi level on one atom in a supercell of 32 atoms, and the valence electrons relaxed (ΔSCF). Our own script subtracts the reference crystal's result", "program": "VASP 6.6.1", "known_error": "In our tests on 43 lines of metals it missed the measured shifts by 0.3 eV on average, and Pd's and Pt's in intermetallics were about 0.6 too high."}, "notes": ["A positive shift is a higher binding energy than the reference's. The initial-state part is from the level's depth in the ground state, and the screening part is positive where the hole is screened less well than in the reference. Satellites, vibrations and surfaces are left out.", "The level's depth is from the crystal's own cell, and the screening part from two runs of the supercell with the same settings, with the hole and without. There the hole's atom is a species of its own, and the others may have softer PAW files.", "The reference was calculated at its measured structure.", "The remaining notes are on the crystal's structure and ground state.", "A real form can lie above another if it is made at high pressure or temperature. DFT can also misrank two forms, as r²SCAN puts rutile above anatase, and hcp Co above bcc."], "caution": "The crystal's structure or ground state is in some doubt; see the notes after the results.", "structure": {"cell": {"a": 3.37}, "sites": [["Sc", "1a", 0, 0, 0], ["Al", "1b", 0.5, 0.5, 0.5]], "relaxed_in": "r²SCAN", "starting_structure": "a calculated one from the Materials Project"}, "values": {"binding_energy_from_the_fermi_level_eV": 72.27, "binding_energy_shift_eV": -0.43, "initial_state_part_eV": -0.44, "screening_part_eV": 0.02, "counted_from": "the Fermi level", "reference_counted_from": "the Fermi level"}, "ground_state": {"method": "r²SCAN", "program": "our DFT code", "energy_above_hull_meV_per_atom": 6, "magnetic_order": "none"}, "notes_on_the_results": {"notes": ["The remaining notes are on the crystal's structure and ground state.", "The crystal lies 6 meV per atom above another structure of this formula, one from OQMD in space group Pbam."]}, "run_times": {"this_property": ["VASP, r²SCAN ground state with its core levels, 2 runs: 12 s (1 atom, 23×23×23 k-mesh) and 15 s (2 atoms, 5,488 k-points) on 16 vCPUs (AMD EPYC).", "VASP, r²SCAN ΔSCF core-level binding energy from a ground state and a core-hole run, 2 runs (4×4×4 k-mesh): 77 s (27 atoms) and 3.6 min (32 atoms) on 16 vCPUs (AMD EPYC).", "Together these used 86 vCPU-minutes.", "Its runs, timed or not, include those on its reference."]}}